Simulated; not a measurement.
{"subject": "A step of wet etching: the Si–Si bond of Si(OH)–Si across the dimer of a nine-atom cage cut from Si(100) and capped with H, attacked in water by H₂O₂, as an oxidant, with 3 further water molecules", "context": "The cluster is a free molecule that stands for one site of silicon, with no lattice to hold it. The etchant is met in peroxide baths. Clusters and etchants are crossed systematically, so this needn't be a workable etch, and one step's rate isn't a film's etch rate.", "cluster_smiles": "O[Si:1]12[SiH2][SiH]3[SiH2][SiH]([SiH2]1)[SiH2][SiH:2]2[SiH2]3", "etchant_smiles": "[OH:3][OH:4]", "numbered_atoms": "1 is the centre, 2 leaves it, and 3 or an atom like it attacks, and parts from 4. Protons on N, O, S and halogens are free to move, so the names are of the starting forms.", "total_charge": 0, "method": {"search": "A learned potential (OrbMol-v2), with a correction for the solvent that we fitted to DFT, searched at random for the complexes, intermediates and saddles, with protons passing directly or by way of the other molecules. It kept only paths on which the named etchant breaks the named bond, though a water may bind the centre too, and which leave the cluster's other bonds whole. So an attack by another of the molecules, on another bond or on a capping group may be faster. Most of that search ran on a quicker network that we taught to copy the potential, which then refined the lowest. All structures are closed shells, so no path by way of radicals, or of the solid's own electrons and holes, was searched.", "structures_and_vibrations": "B3LYP-D4 in PySCF, in a C-PCM continuum of water with SMD's radii (but at least 2 Å for metals), then converged the lowest candidates, followed each saddle downhill to both its ends by relaxations in short steps, and gave the vibrations, by differences of its forces. Its basis is def2-SVP on H to F, and def2-TZVP on heavier atoms without the main groups' f functions, with diffuse functions on N, chalcogens and halogens. Every structure, vibration and energy here is from DFT or beyond. ", "energies": "Final energies are single points by PySCF, in the def2-TZVPD basis with density fitting, in SMD's continuum of water at 25 °C, with SMD18's radii for Br and I and at least 2 Å for each metal. Elements past Kr have def2's scalar-relativistic core potentials, and there is no other relativity, no spin–orbit coupling and no counterpoise correction. The second continuum is C-PCM, with 1.2 times the van der Waals radii (1.32 Å for H, and at least 2.4 Å for metals) and no surface tensions. The values in a vacuum are on the same structures. There most ions with two or more negative charges don't bind their last electrons, which only the basis holds in. CCSD(T) is a composite estimate of its basis limit in a vacuum, with ωB97M-V's solvation energy added: Hartree–Fock in quadruple zeta, MP2's correlation extrapolated from triple and quadruple zeta (both by PySCF), and Psi4's DLPNO-CCSD(T) less its local MP2 in triple zeta, with its normal cut-offs, but for a tight one on pairs and looser ones on triples. The bases are jun-cc-pV(n+d)Z for H, B to F and Al to Cl, cc-pwCVnZ for the d block, and aug-cc-pwCVnZ less its highest diffuse shell for the heavier p block, with core potentials from Cu on. The d block's outer cores and the heavier p block's d shells are correlated, and other cores are frozen. On 14 small reactions of ours, the local approximation was 0.014 eV (0.6% of their mean size) from canonical CCSD(T) on average, and at most 0.04 eV (3%), and bound every complex a little too weakly.", "charges_and_bond_orders": "Charges, Wiberg's bond orders (both in intrinsic atomic orbitals) and frontier levels are ωB97M-V's in SMD. Atoms are numbered by their lines in that point's own structure, and angles are in degrees.", "free_energies": "A free energy adds to each method's energy the zero-point and thermal terms of a rigid rotor and harmonic oscillator, with Grimme's free-rotor entropy for soft modes, at 1 mol/L. Each state is the lowest arrangement that was found for it, with no symmetry number or entropy of conformers, so values are for one bond. Changes of conformer and of hydrogen bonds, the moves of protons away from an intermediate's centre or within the reactants' and products' complexes, and a metal's uptake of water are all taken to be fast.", "barriers_and_rates": "The barrier is the largest rise in free energy along the path, from the separate reactants, their complex, or any intermediate that is reached before that rise's top. B3LYP-D4, with estimated thermal terms, judges which minima off the path are so reached. But where such a minimum seemed deep enough to raise the barrier, and its way in lay within about 30 kJ/mol of that top, ωB97M-V at 25 °C settles it for all methods. Every method's barrier is along the path that is lowest by ωB97M-V, which needn't be its own lowest. Rates are Eyring's, with no tunnelling or recrossing. The continuum is that of pure water at 25 °C at every temperature, which is a rough stand-in for a hot or concentrated bath, and its own entropy is counted in the energy. Bringing molecules together costs a gas's entropy here, so a barrier from the separate reactants probably grows too fast with temperature, by roughly 15 kJ/mol in 100 K, and these rates give no reliable activation energy."}, "known_errors": "These calculations missed their check against measurements, in every method. On 31 measured rates of molecules in water, ωB97M-V's barriers are 13 kJ/mol (17%) off on average, which is over a hundredfold in rate. It orders 49 of 53 clearly different pairs of molecules' rates rightly, but its differences are about as far off as the measured ones are large. Against 19 etch rates of Si, Ge and their compounds, each taken as one site's barrier, it's 27 kJ/mol (30%) off, and orders only 16 of 21 clear pairs rightly, so it doesn't predict selectivities. Its 22 activation energies are 30 kJ/mol (51%) too low on average. No molecule tested an oxidation, fluoride's attack on Si, or any bond of Si or Ge but Si–O, and nothing tested HfO₂, ZrO₂, a low-k film or any III–V compound but AlN. For Si–Si and Si–H bonds, ωB97M-V's barriers are 4 kJ/mol (5%) off on average against five etch rates of silicon, in baths with no oxidant. In our oxidations by peroxides, ωB97M-V is on average 14 kJ/mol (about 12% of the barrier) above CCSD(T) at 100 highest saddles whose O–O is over 1.7 Å, by up to 49, but on average level with it at 292 shorter ones. So a barrier with a long O–O is probably too high, and its choice between two mechanisms with unlike O–O lengths is unreliable. The products' complex is the lowest oxidised form that was found, which may lie further steps beyond the last saddle. In our own tests, three new searches in place of the one, with an earlier and less thorough way of following them up, moved 102 barriers by 4 kJ/mol (6%) on average, 13 of them by over 10, and by at most 26. Converging and vibrating the structures again in a triple-zeta basis on every atom moved 21 smaller cases' barriers by 1.2 kJ/mol (1.4%) on average, and by at most 4. The forces leave out the grid's response. Adding it, on a finer grid, moved 34 structures' free energies by 0.3 kJ/mol on average (0.4% of a typical barrier), and by at most 3.", "separate_reactants": {"about": "The zero of every level is the cluster alone at 1 mol/L, and the etchant together with its waters at 1 mol/L, each in the continuum.", "cluster": {"centre": "Si2", "centre's_charge": 0.56, "centre's_neighbours": [{"atoms": "Si2–Si8", "group": "SiH(Si)(Si), which leaves", "length_ang": 2.385, "bond_order": 0.92, "charge": -0.01}, {"atoms": "Si2–O1", "group": "OH", "length_ang": 1.675, "bond_order": 0.75, "charge": -0.89, "hydrogen_bonds_accepted": 0, "angle_from_the_leaving_atom": 115}, {"atoms": "Si2–Si3", "group": "SiH₂(Si)", "length_ang": 2.351, "bond_order": 0.97, "charge": 0.21, "angle_from_the_leaving_atom": 105}, {"atoms": "Si2–Si10", "group": "SiH₂(Si)", "length_ang": 2.359, "bond_order": 0.94, "charge": 0.19, "angle_from_the_leaving_atom": 104}], "highest_filled_eV": -8.771, "lowest_empty_eV": 0.024}, "etchant_with_its_waters": {"molecules": "H₂O₂ + 3 H₂O", "highest_filled_eV": -10.452}}, "mechanism": "oxidation in several steps", "lowest_path_found": [{"point": "the reactants' complex", "molecules": "Si₉H₁₄O + H₂O₂ + 3 H₂O", "free_energy_at_25_C_kJ_per_mol": {"ωB97M-V": 22.7, "PBE0-D3(BJ)": 18.4, "r²SCAN-D4": 16.8, "LC-ωPBE-D3(BJ)": 23.1, "ωB97M-V in C-PCM": 25.7}, "energy_without_thermal_terms_by_ωB97M-V_kJ_per_mol": -39.2, "centre": "Si2", "centre's_charge": 0.55, "centre's_neighbours": [{"atoms": "Si2–Si9", "group": "SiH(Si)(Si), which leaves", "length_ang": 2.383, "bond_order": 0.94, "charge": -0.0}, {"atoms": "Si2–O1", "group": "OH", "length_ang": 1.67, "bond_order": 0.75, "charge": -0.88, "hydrogen_bonds_accepted": 1, "angle_from_the_leaving_atom": 112}, {"atoms": "Si2–Si3", "group": "SiH₂(Si)", "length_ang": 2.358, "bond_order": 0.96, "charge": 0.19, "angle_from_the_leaving_atom": 105}, {"atoms": "Si2–Si7", "group": "SiH₂(Si)", "length_ang": 2.358, "bond_order": 0.95, "charge": 0.2, "angle_from_the_leaving_atom": 105}]}, {"point": "saddle 1", "what": "Between the two ends of its descents, Si2–O12 forms and H33 moves from O12 to O13.", "unstable_mode_per_cm": "230i", "that_mode_mostly_changes": ["O12–H33", "O13–H33"], "free_energy_at_25_C_kJ_per_mol": {"ωB97M-V": 74.0, "PBE0-D3(BJ)": 71.3, "r²SCAN-D4": 58.8, "LC-ωPBE-D3(BJ)": 79.3, "ωB97M-V in C-PCM": 75.4}, "energy_without_thermal_terms_by_ωB97M-V_kJ_per_mol": 20.1, "note": "By ωB97M-V, with the thermal terms, it lies under a neighbouring minimum, and so is no barrier from that side.", "centre": "Si2", "centre's_charge": 0.68, "centre's_neighbours": [{"atoms": "Si2–Si9", "group": "SiH(Si)(Si), which leaves", "length_ang": 2.397, "bond_order": 0.9, "charge": -0.01}, {"atoms": "Si2–O1", "group": "OH", "length_ang": 1.721, "bond_order": 0.66, "charge": -0.84, "hydrogen_bonds_accepted": 1, "angle_from_the_leaving_atom": 125}, {"atoms": "Si2–Si3", "group": "SiH₂(Si)", "length_ang": 2.362, "bond_order": 0.92, "charge": 0.18, "angle_from_the_leaving_atom": 108}, {"atoms": "Si2–Si7", "group": "SiH₂(Si)", "length_ang": 2.453, "bond_order": 0.82, "charge": 0.07, "angle_from_the_leaving_atom": 97}, {"atoms": "Si2–O12", "group": "O(O)", "length_ang": 2.017, "bond_order": 0.32, "charge": -0.49, "hydrogen_bonds_accepted": 1, "angle_from_the_leaving_atom": 83}], "other_changing_bonds": [{"atoms": "O12–H33", "length_ang": 1.326, "bond_order": 0.32}, {"atoms": "O13–H33", "length_ang": 1.118, "bond_order": 0.52}]}, {"point": "intermediate 1", "what": "an adduct", "molecules": "Si₉H₁₅O₃⁻ + H₃O⁺ + 2 H₂O", "free_energy_at_25_C_kJ_per_mol": {"ωB97M-V": 75.6, "PBE0-D3(BJ)": 72.6, "r²SCAN-D4": 60.7, "LC-ωPBE-D3(BJ)": 82.2, "ωB97M-V in C-PCM": 79.9}, "energy_without_thermal_terms_by_ωB97M-V_kJ_per_mol": 16.8, "centre": "Si2", "centre's_charge": 0.71, "centre's_neighbours": [{"atoms": "Si2–Si9", "group": "SiH(Si)(Si), which leaves", "length_ang": 2.401, "bond_order": 0.88, "charge": -0.02}, {"atoms": "Si2–O1", "group": "OH", "length_ang": 1.726, "bond_order": 0.65, "charge": -0.84, "hydrogen_bonds_accepted": 1, "angle_from_the_leaving_atom": 126}, {"atoms": "Si2–Si3", "group": "SiH₂(Si)", "length_ang": 2.366, "bond_order": 0.92, "charge": 0.17, "angle_from_the_leaving_atom": 108}, {"atoms": "Si2–Si7", "group": "SiH₂(Si)", "length_ang": 2.468, "bond_order": 0.79, "charge": 0.05, "angle_from_the_leaving_atom": 96}, {"atoms": "Si2–O12", "group": "O(O)", "length_ang": 1.942, "bond_order": 0.37, "charge": -0.51, "hydrogen_bonds_accepted": 1, "angle_from_the_leaving_atom": 83}]}, {"point": "saddle 2", "what": "Between the two ends of its descents, Si9–O11 forms, Si2–Si9 breaks, O11–O12 breaks, H16 moves from O14 to O1 and H30 moves from O1 to O12.", "unstable_mode_per_cm": "335i", "that_mode_mostly_changes": ["O11–O12", "Si9–O11"], "free_energy_at_25_C_kJ_per_mol": {"ωB97M-V": 92.3, "PBE0-D3(BJ)": 78.4, "r²SCAN-D4": 48.5, "LC-ωPBE-D3(BJ)": 109.7, "ωB97M-V in C-PCM": 96.3}, "energy_without_thermal_terms_by_ωB97M-V_kJ_per_mol": 37.9, "centre": "Si2", "centre's_charge": 0.77, "centre's_neighbours": [{"atoms": "Si2–Si9", "group": "SiH(Si)(Si), which leaves", "length_ang": 2.555, "bond_order": 0.65, "charge": -0.04}, {"atoms": "Si2–O1", "group": "OH", "length_ang": 1.769, "bond_order": 0.57, "charge": -0.83, "hydrogen_bonds_accepted": 1, "angle_from_the_leaving_atom": 152}, {"atoms": "Si2–Si3", "group": "SiH₂(Si)", "length_ang": 2.398, "bond_order": 0.87, "charge": 0.13, "angle_from_the_leaving_atom": 95}, {"atoms": "Si2–Si7", "group": "SiH₂(Si)", "length_ang": 2.359, "bond_order": 0.93, "charge": 0.16, "angle_from_the_leaving_atom": 100}, {"atoms": "Si2–O11", "group": "O(O)", "length_ang": 1.768, "bond_order": 0.57, "charge": -0.55, "hydrogen_bonds_accepted": 1, "angle_from_the_leaving_atom": 70}], "other_changing_bonds": [{"atoms": "O1–H16", "length_ang": 1.408, "bond_order": 0.26}, {"atoms": "Si9–O11", "length_ang": 2.563, "bond_order": 0.14}, {"atoms": "O11–O12", "length_ang": 1.592, "bond_order": 0.84}, {"atoms": "O14–H16", "length_ang": 1.072, "bond_order": 0.57}]}, {"point": "the products' complex", "molecules": "Si₉H₁₄O₂ + 4 H₂O", "free_energy_at_25_C_kJ_per_mol": {"ωB97M-V": -487.7, "PBE0-D3(BJ)": -467.9, "r²SCAN-D4": -482.7, "LC-ωPBE-D3(BJ)": -480.7, "ωB97M-V in C-PCM": -492.5}, "energy_without_thermal_terms_by_ωB97M-V_kJ_per_mol": -549.0, "centre": "Si2", "centre's_charge": 1.07, "centre's_neighbours": [{"atoms": "Si2–Si9", "group": "SiH(O)(Si)(Si), which leaves", "length_ang": 3.145, "bond_order": 0, "charge": 0.67}, {"atoms": "Si2–O1", "group": "OH", "length_ang": 1.646, "bond_order": 0.8, "charge": -0.88, "hydrogen_bonds_accepted": 1}, {"atoms": "Si2–Si3", "group": "SiH₂(Si)", "length_ang": 2.35, "bond_order": 0.93, "charge": 0.17}, {"atoms": "Si2–Si7", "group": "SiH₂(Si)", "length_ang": 2.357, "bond_order": 0.92, "charge": 0.15}, {"atoms": "Si2–O11", "group": "O(Si)", "length_ang": 1.673, "bond_order": 0.68, "charge": -0.99, "hydrogen_bonds_accepted": 1}]}], "barrier": {"at_25_C_kJ_per_mol": {"ωB97M-V": 92.3, "PBE0-D3(BJ)": 78.4, "r²SCAN-D4": 60.7, "LC-ωPBE-D3(BJ)": 109.7, "ωB97M-V in C-PCM": 96.3}, "range_over_the_methods_kJ_per_mol": 49.0, "that_range_as_percent_of_ωB97M-V's_barrier": 53, "by_ωB97M-V_it_runs": "from the separate reactants to saddle 2", "its_parts_by_ωB97M-V_kJ_per_mol": {"energy_in_a_vacuum": 1.3, "the_continuum": 36.6, "zero_point_energy": -2.7, "thermal_enthalpy": -2.5, "minus_T_times_entropy": 59.5}, "the_same_rise_by_the_structures'_B3LYP-D4_kJ_per_mol": 88.4}, "rates": [{"celsius": 25, "barrier_by_ωB97M-V_kJ_per_mol": 92.3, "log10_of_the_rate_per_second_with_1_mol_per_L_of_etchant": {"ωB97M-V": -3.4, "PBE0-D3(BJ)": -0.9, "r²SCAN-D4": 2.2, "LC-ωPBE-D3(BJ)": -6.4, "ωB97M-V in C-PCM": -4.1}, "log10_of_the_dilute_rate_constant_from_the_separate_reactants_by_ωB97M-V_L_per_mol_s": -3.4}, {"celsius": 80, "barrier_by_ωB97M-V_kJ_per_mol": 103.9, "log10_of_the_rate_per_second_with_1_mol_per_L_of_etchant": {"ωB97M-V": -2.5, "PBE0-D3(BJ)": -0.5, "r²SCAN-D4": 2.3, "LC-ωPBE-D3(BJ)": -5.1, "ωB97M-V in C-PCM": -3.1}}], "net_reaction": {"about": "That bond's reaction with the neutral reagent, between separate molecules in the continuum with no explicit water, each at 1 mol/L but for water, which is pure. The path's own products may differ from these, as by taking up water. Against eight measured equilibria, ωB97M-V's net reactions are 28 kJ/mol (109%) too favourable for the four in which HF replaces a borate's OH, and 6 (47%) off on average for the rest.", "smiles": "OO + O[Si]12[SiH2][SiH]3[SiH2][SiH]([SiH2][SiH]1[SiH2]3)[SiH2]2 >> O + O[Si]12O[SiH]3[SiH2][SiH]([SiH2][SiH]([SiH2]3)[SiH2]1)[SiH2]2", "free_energy_at_25_C_kJ_per_mol": {"ωB97M-V": -506.4, "PBE0-D3(BJ)": -480.5, "r²SCAN-D4": -496.3, "LC-ωPBE-D3(BJ)": -498.4, "CCSD(T)": -511.9, "ωB97M-V in C-PCM": -508.4}, "energy_without_thermal_terms_by_ωB97M-V_kJ_per_mol": -523.0}, "other_saddles_or_held_points": {"about": "These are the structures' own B3LYP-D4 energies, with no thermal terms, above the reactants' complex. None is on the paths above.", "list": [{"between": ["the products' complex", "a side reaction's product"], "is_a_saddle": true, "energy_kJ_per_mol": 64.9, "changing_bonds_ang": ["O–Si 1.94", "Si–Si 2.54", "Si–O 2.62", "O–O 1.60"]}, {"between": ["intermediate 1", "a side reaction's product"], "is_a_saddle": true, "energy_kJ_per_mol": 71.4, "changing_bonds_ang": ["O–H 1.23", "O–H 1.19"]}, {"between": ["the reactants' complex", "the products' complex"], "is_a_saddle": true, "energy_kJ_per_mol": 87.4, "changing_bonds_ang": ["Si–Si 2.54", "Si–O 2.10", "Si–O 2.43", "O–O 1.72", "O–H 1.03", "O–H 1.56"]}]}, "starts_in_the_search": 8587, "series": ["A bond across the dimer of a nine-atom cage cut from Si(100) and capped with H, in which what changes is the centre's groups", "Si–Si bonds of a centre with OH in cages cut from silicon, in which what changes is the site", "Si(OH)–Si across the dimer of a nine-atom cage cut from Si(100) and capped with H with each etchant"], "structures_ang": {"the separate cluster": ["O 1.632 2.404 2.066", "Si 0.720 1.364 1.121", "Si -0.657 0.031 2.483", "Si -0.992 -1.826 1.080", "Si -2.160 -1.159 -0.849", "Si -1.082 0.624 -1.941", "Si 1.153 0.042 -2.372", "Si 1.981 -0.185 -0.182", "Si 1.240 -2.302 0.526", "Si -0.736 2.389 -0.426", "H 2.243 3.008 1.614", "H 0.052 -0.396 3.721", "H -1.915 0.724 2.873", "H -1.702 -2.949 1.753", "H -3.542 -0.747 -0.473", "H -2.273 -2.315 -1.782", "H -1.847 1.025 -3.154", "H 1.828 1.151 -3.103", "H 1.306 -1.205 -3.169", "H 3.453 0.009 -0.069", "H 1.387 -3.340 -0.531", "H 1.971 -2.763 1.740", "H -0.075 3.524 -1.130", "H -1.987 2.892 0.205"], "the reactants' complex": ["O -0.261 0.893 1.740", "Si -0.185 0.881 0.072", "Si 1.965 0.624 -0.861", "Si 1.424 -0.292 -2.958", "Si 0.178 1.255 -4.218", "Si -1.708 2.009 -3.033", "Si -1.043 2.834 -0.934", "Si -2.977 0.157 -2.341", "Si -1.471 -0.891 -0.868", "Si 0.036 -2.050 -2.251", "O 2.837 -0.244 2.987", "O 1.875 0.760 3.361", "O 1.340 -2.275 2.050", "O 0.471 -0.440 5.284", "O -1.017 -1.336 3.141", "H 1.424 0.359 4.162", "H 2.708 1.911 -0.942", "H 2.795 -0.353 -0.106", "H 2.618 -0.741 -3.728", "H -0.257 0.620 -5.493", "H 1.044 2.417 -4.566", "H -2.472 2.995 -3.847", "H -2.236 3.344 -0.201", "H -0.041 3.931 -1.016", "H -3.393 -0.736 -3.457", "H -4.202 0.620 -1.632", "H -2.129 -1.746 0.157", "H -0.638 -2.778 -3.359", "H 0.841 -3.028 -1.466", "H 2.279 -0.967 2.578", "H 0.585 0.887 2.266", "H 1.271 -2.330 1.085", "H 0.429 -2.074 2.368", "H 0.944 -1.167 5.718", "H -0.146 -0.874 4.650", "H -0.969 -0.507 2.609", "H -1.921 -1.671 3.047"], "saddle 1": ["O 0.944 -1.313 -1.757", "Si -0.192 -0.467 -0.781", "Si -1.811 1.027 -1.634", "Si -2.843 1.797 0.339", "Si -4.224 0.089 1.174", "Si -3.002 -1.902 1.407", "Si -1.758 -2.339 -0.536", "Si -1.189 -1.513 2.839", "Si 0.076 -0.007 1.556", "Si -1.021 2.060 1.796", "O 1.585 1.226 -2.342", "O 1.174 1.005 -0.962", "O 3.399 0.707 -0.003", "O 3.414 -1.825 -0.628", "O 5.033 1.982 -1.625", "H 0.620 -2.132 -2.160", "H -2.819 0.357 -2.506", "H -1.278 2.192 -2.394", "H -3.637 3.046 0.148", "H -4.808 0.493 2.485", "H -5.363 -0.128 0.236", "H -3.895 -3.005 1.868", "H -1.085 -3.657 -0.294", "H -2.662 -2.574 -1.706", "H -1.545 -0.939 4.168", "H -0.451 -2.785 3.081", "H 1.492 0.069 2.013", "H -1.441 2.345 3.198", "H -0.158 3.188 1.344", "H 1.684 0.301 -2.653", "H 4.036 1.204 -0.604", "H 5.473 2.750 -1.227", "H 2.364 0.874 -0.391", "H 3.541 -0.281 -0.166", "H 2.518 -1.757 -1.039", "H 4.521 2.347 -2.366", "H 3.308 -2.434 0.120"], "intermediate 1": ["O 1.062 -1.283 -2.116", "Si -0.067 -0.378 -1.174", "Si -1.744 1.032 -2.068", "Si -2.789 1.850 -0.121", "Si -4.141 0.146 0.768", "Si -2.882 -1.813 1.056", "Si -1.614 -2.277 -0.865", "Si -1.084 -1.344 2.482", "Si 0.159 0.145 1.158", "Si -0.977 2.196 1.331", "O 1.627 1.253 -2.778", "O 1.236 1.045 -1.385", "O 3.560 0.814 -0.521", "O 3.505 -1.730 -0.919", "O 3.991 1.692 1.895", "H 0.734 -2.122 -2.470", "H -2.743 0.309 -2.908", "H -1.256 2.188 -2.873", "H -3.607 3.077 -0.353", "H -4.735 0.578 2.066", "H -5.277 -0.117 -0.163", "H -3.754 -2.920 1.549", "H -0.926 -3.580 -0.573", "H -2.510 -2.574 -2.028", "H -1.453 -0.739 3.792", "H -0.322 -2.594 2.765", "H 1.566 0.260 1.634", "H -1.408 2.524 2.720", "H -0.136 3.325 0.843", "H 1.767 0.328 -3.070", "H 3.408 1.263 2.543", "H 3.712 1.118 0.434", "H 2.549 0.968 -0.804", "H 3.665 -0.199 -0.577", "H 3.372 -2.267 -0.122", "H 4.892 1.509 2.206", "H 2.618 -1.683 -1.354"], "saddle 2": ["O -1.683 0.152 1.946", "Si -0.799 0.340 0.426", "Si 1.299 0.385 1.586", "Si 2.973 0.906 0.027", "Si 2.580 2.970 -1.022", "Si 0.405 3.061 -1.905", "Si -1.106 2.601 -0.171", "Si 0.024 1.201 -3.280", "Si 0.191 -0.572 -1.745", "Si 2.516 -0.826 -1.478", "O -2.020 -0.592 -0.448", "O -3.487 -0.567 0.171", "O -1.781 -3.315 -0.018", "O -1.065 -1.606 3.580", "O -0.169 -3.420 2.113", "H -1.354 -0.832 2.897", "H 1.660 -0.957 2.140", "H 1.291 1.320 2.753", "H 4.348 0.879 0.605", "H 3.583 3.177 -2.106", "H 2.763 4.081 -0.043", "H 0.178 4.377 -2.569", "H -0.903 3.511 0.995", "H -2.498 2.836 -0.662", "H -1.350 1.301 -3.854", "H 0.975 1.111 -4.425", "H -0.353 -1.816 -2.366", "H 2.863 -2.128 -0.837", "H 3.275 -0.748 -2.760", "H -2.632 0.005 1.739", "H -3.884 0.128 -0.383", "H -1.418 -3.731 -0.814", "H -1.867 -2.359 -0.246", "H -0.692 -2.404 2.990", "H -1.861 -1.916 4.046", "H -0.724 -3.405 1.281", "H 0.721 -3.145 1.839"], "the products' complex": ["O -0.918 -0.903 -2.060", "Si -0.860 -0.365 -0.505", "Si -1.681 -2.025 0.942", "Si -1.065 -1.307 3.093", "Si -2.040 0.788 3.537", "Si -1.415 2.406 1.948", "Si -2.015 1.666 -0.197", "Si 0.927 2.556 1.871", "Si 1.654 0.417 1.213", "Si 1.269 -1.061 3.004", "O 0.739 -0.095 -0.098", "O 2.533 -1.213 -2.085", "O -0.432 0.858 -3.951", "O 2.263 0.602 -4.108", "O 0.607 -3.060 -2.887", "H -0.759 -0.231 -2.796", "H -3.158 -2.154 0.807", "H -1.057 -3.344 0.642", "H -1.479 -2.280 4.143", "H -3.523 0.651 3.540", "H -1.622 1.245 4.892", "H -2.044 3.713 2.291", "H -1.603 2.668 -1.220", "H -3.482 1.443 -0.317", "H 1.344 3.600 0.894", "H 1.510 2.886 3.200", "H 3.065 0.407 0.750", "H 1.810 -0.475 4.261", "H 1.920 -2.380 2.773", "H 1.975 -0.805 -1.395", "H 1.980 -1.965 -2.400", "H 0.559 0.850 -4.031", "H -0.657 1.748 -3.637", "H 2.426 -0.040 -3.368", "H 2.779 1.390 -3.879", "H 0.494 -3.804 -2.276", "H -0.043 -2.384 -2.588"]}, "run_times": ["search by a learned potential (OrbMol-v2) plus a model of solvation (37 atoms): 916 s on 32 vCPUs (AMD EPYC).", "convergence of saddles, with the descents to their ends, by B3LYP-D4 in C-PCM water, in PySCF, 5 runs (37 atoms): 1,326 to 4,300 s each on 16 vCPUs (AMD EPYC).", "relaxation of the lowest candidates by B3LYP-D4 in C-PCM water, in PySCF, 5 runs (24 to 37 atoms): 134 to 1,426 s each on 16 vCPUs (AMD EPYC, Intel Xeon).", "vibrations by B3LYP-D4 in C-PCM water, in PySCF, 12 runs (24 to 37 atoms): 649 to 1,791 s each on 32 vCPUs (AMD EPYC, Intel Xeon).", "def2-TZVPD single points in PySCF, in four functionals in SMD water, and in ωB97M-V also in C-PCM and a vacuum, 7 runs (25 to 37 atoms): 425 to 1,914 s each on 8 vCPUs (AMD EPYC).", "search by a learned potential (OrbMol-v2) plus a model of solvation, 3 runs (13 to 25 atoms): 30 to 121 s each on 16 vCPUs (AMD EPYC).", "relaxation of the lowest candidates by B3LYP-D4 in C-PCM water, in PySCF, 3 runs (3 to 13 atoms): 17 to 130 s each on 4 vCPUs (AMD EPYC).", "vibrations by B3LYP-D4 in C-PCM water, in PySCF, 3 runs (3 to 13 atoms): 7 to 184 s each on 4 vCPUs (AMD EPYC, Intel Xeon).", "search by a learned potential (OrbMol-v2) plus a model of solvation, 2 runs (3 to 4 atoms): 10 to 60 s each on 4 vCPUs (AMD EPYC).", "def2-TZVPD single points in PySCF, in four functionals in SMD water, and in ωB97M-V also in C-PCM and a vacuum, 4 runs (3 to 24 atoms): 18 to 795 s each on 4 vCPUs (AMD EPYC, Intel Xeon)."]}